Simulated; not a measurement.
{"formula": "YSc4O", "space_group": "Cmcm", "property": "electron–phonon coupling and superconductivity", "method": {"name": "Harmonic phonons and their coupling to the electrons by linear response in r²SCAN, without spin–orbit coupling, and then the isotropic Eliashberg equations, with an assumed μ* of 0.13, the conventional value (arXiv:cond-mat/9604124), which we take at the phonons' root mean square energy", "program": "dft", "known_error": "In our tests on 39 superconductors it gave 0.3 to 5.5 times the measured transition temperature, and typically 1.3 times, on 20 its λ was typically 1.5 times the value inferred from experiment, and a few metals that hardly superconduct, or don't, got transitions of up to 12 K."}, "notes": ["The mesh of phonons stands for a supercell 13 Å wide. The electrons' smearing of 0.4 eV, with which the phonons were calculated, can hide a weak charge-density wave. For the sums over the Fermi surface, the phonons and their coupling were interpolated onto a much denser mesh.", "With an eighth of the points on the mesh for the Fermi surface, λ comes out within 1%, and the transition within 0.1 K. The full mesh's density of states is within 3% of the converged one. The phonons' own mesh wasn't refined. At q = (0, 0, 0.5), q = (0, 1, 0), q = (0.5, 0.5, 0) and q = (0.5, 0.5, 0.5) in the reciprocal axes of the cell that is given, where a distortion would double the primitive cell, the phonons are merely interpolated, so an instability there could be missed.", "Spin fluctuations are left out, and if they are strong here they would lower the transition, or remove it.", "Our own script gets the gap at 0 K, which is Δ and not 2Δ, from the isotropic transition by Mitrović's fit, the coherence length from that gap, and the penetration depth from λ and the plasma energy, as means over directions for a crystal without defects."], "caution": "Some of these results are doubtful; see the notes after them.", "values": {"electron_phonon_coupling_lambda": 0.45, "lambda_by_the_element_that_moves": {"Y": 0.11, "Sc": 0.29, "O": 0.05}, "three_lowest_branches_share_of_lambda_percent": 21, "most_strongly_coupled_share_of_the_zone_that_gives_half_of_lambda_percent": 41, "superconducting_temperature_K": 0.63, "superconducting_temperature_at_other_mu_star_K": {"0.10": 1.2, "0.16": 0.27}, "superconducting_temperature_anisotropic_K": 0.9, "superconducting_temperature_by_mcmillans_formula_K": 0.74, "superconducting_temperature_by_allen_and_dynes_formula_K": 0.75, "superconducting_gap_meV": 0.096, "london_penetration_depth_nm": 110, "coherence_length_nm": 330, "sommerfeld_coefficient_with_phonon_enhancement_mJ_per_K2_per_mol_of_formula_units": 17, "states_of_both_spins_at_fermi_level_per_eV_per_atom": 0.84, "plasma_energy_eV": 2.3, "root_mean_square_fermi_speed_1e6_m_per_s": 0.22, "coupling_weighted_logarithmic_mean_phonon_energy_meV": 16, "coupling_weighted_root_mean_square_phonon_energy_meV": 20, "lambda_times_mean_square_phonon_energy_meV2": 180, "phonon_energy_below_which_half_of_lambda_lies_meV": 17, "highest_phonon_energy_meV": 46}, "structure": {"cell": {"a": 5.043, "b": 15.611, "c": 6.402}, "sites": [["Y", "4c", 0, 0.2071, 0.25], ["Sc", "4c", 0, 0.803, 0.25], ["Sc", "4c", 0, 0.9956, 0.25], ["Sc", "8f", 0, 0.4032, 0.003], ["O", "4c", 0, 0.5017, 0.25]], "relaxed_in": "r²SCAN", "starting_structure": "a calculated one from the Alexandria database"}, "ground_state": {"method": "r²SCAN", "program": "dft", "energy_above_hull_meV_per_atom": 134, "magnetic_order": "none"}, "notes_on_the_results": {"notes": ["The density of states is averaged over much less than 0.1 eV, and a mean over that range differs from it.", "The anisotropic transition temperature is from equations that let the gap vary over the Fermi surface, and follow the density of states away from the Fermi level. At a quarter of that temperature, the middle 90% of the states at the Fermi level have gaps of 0.065 to 0.188 meV, a spread of 108% of their mean. With a transition under 1 K, that spread is unsure, and isn't among the values."]}, "run_times": {"this_property": ["r²SCAN single point, 2 runs (12 atoms): 8 s (48 k-points) and 32 s (420 k-points) on 4 vCPUs (Intel Xeon).", "r²SCAN relaxation (12 atoms, 162 k-points, 3 steps): 8 s on 16 vCPUs (AMD EPYC).", "r²SCAN DFPT electron–phonon coupling with its ground state, Boltzmann resistivity and Eliashberg equations (12 atoms, 162 k-points, 6-point q-mesh, 3,072-point fine k- and q-mesh): 77 min on 60 vCPUs (Intel Xeon).", "Together these used 77 vCPU-hours."]}}